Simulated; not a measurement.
{"formula": "VFe4Pt", "space_group": "F-43m", "property": "orbital make-up of the electronic states", "method": {"name": "r²SCAN, with Löwdin's projections of the states", "program": "our DFT code", "known_error": "In our tests on 61 crystals, our DFT code and VASP agreed within 0.05 eV on a centre and 1 point on a share nine times in ten, but another choice of orbitals often changes a share by 10 to 60% of itself, and typically moves a centre by 0.1 eV, or by 0.3 for an early metal's d and 0.7 for a metal's p."}, "notes": ["Our DFT code projects the states on free atoms' orbitals, made orthogonal by Löwdin's method, and our own script averages over energy, so counts and shares are approximate.", "A shell's centre is the mean energy of the middle 80% of its filled states, over all its element's atoms, and its marks are the means around their 10% and 90% points. Its count includes its share of the bonds, so a formally empty shell has one too.", "Energies are from the Fermi level, and states are counted down to −12 eV, or −17 for V 3d. A shell may have gaps between its marks, so its centre is a mean and needn't be a level. Weight in a distant band can pull a mark far out, and the centre too.", "Densities of states are of both spins, and are converged to about 5%, except beside narrow peaks and in dips. Those at the Fermi level are averaged over about 0.1 eV, so beside a steep edge they take in its tail.", "The rest of the states lies in shells that aren't named, such as most elements' outer s, or in no orbital, as between the atoms. Most metals' empty p shells aren't projected on, so their neighbours' counts and shares take in part of that weight.", "These states are calculated without spin–orbit coupling, which would split Pt 5d.", "The remaining notes are on the crystal's structure and ground state.", "r²SCAN puts the magnetic metals Cr, Fe and Co too low in energy beside many of their compounds, so one that has been made can seem unstable, most of all where that element is among its competing phases.", "r²SCAN can give a metal moments that are too large, or that the real one lacks, and can choose the wrong order."], "values": {"filled_shells": {"V 3d": {"electrons_per_atom": 3.9, "centre_eV": -1.81, "lower_mark_eV": -4.5, "upper_mark_eV": -0.3}, "Fe 3d": {"electrons_per_atom": 6.8, "centre_eV": -2.66, "lower_mark_eV": -4.9, "upper_mark_eV": -0.8}, "Pt 5d": {"electrons_per_atom": 9.0, "centre_eV": -3.66, "lower_mark_eV": -5.2, "upper_mark_eV": -1.3}}, "states_at_the_fermi_level_per_eV_per_atom": 0.57, "mean_states_per_eV_per_atom_in_ranges_from_the_fermi_level": {"−1.5 to 0 eV": 1.09, "−0.3 to 0 eV": 0.77, "0 to 0.3 eV": 0.54, "0 to 1.5 eV": 0.67}, "shares_at_the_fermi_level_percent": {"Fe 3d": 52, "V 3d": 25, "Pt 5d": 9, "the rest": 15}, "states_at_the_fermi_level_per_eV_per_atom_of_its_element": {"V 3d": 0.85, "Fe 3d": 0.44, "Pt 5d": 0.3}}, "structure": {"cell": {"a": 6.747}, "sites": [["V", "4a", 0, 0, 0], ["Fe", "16e", 0.6256, 0.6256, 0.6256], ["Pt", "4c", 0.25, 0.25, 0.25]], "relaxed_in": "r²SCAN", "starting_structure": "a calculated one from the Alexandria database"}, "ground_state": {"method": "r²SCAN", "program": "our DFT code", "energy_above_hull_meV_per_atom": 82, "magnetic_order": "ferrimagnetic"}, "notes_on_the_results": {"notes": ["Within 1.5 eV of the Fermi level the density of states, per eV and atom and averaged over about 0.1 eV, is highest (1.69) at −1.35 eV. It stays above half of that from −2.83 to −1.02 eV, which reaches beyond those 1.5 eV. Within 1.5 eV of the Fermi level it is lowest (0.39) at +0.70 eV."]}, "run_times": {"this_property": ["Our DFT code, r²SCAN single point with density of states (6 atoms, 9×9×9 k-mesh, 17×17×17 k-mesh for the density of states, spin-polarised): 1.8 min on 4 vCPUs (AMD EPYC)."]}}